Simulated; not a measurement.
{"formula": "Sr2YbSbO6", "space_group": "P2_1/c", "property": "magnetic ground state among collinear orders", "method": {"name": "r²SCAN", "program": "dft", "known_error": "On compounds of Ce, Yb and the actinides in our tests, it told rightly whether a magnet has a net moment or is an antiferromagnet in 29 of 41, and gave moments to 30 of 43 that have no magnetic order."}, "notes": ["The moments are spins alone, and a site's is that within a sphere whose radius is about 0.4 of its atom's shortest bond.", "The values with spin–orbit coupling rest on a further run, with no atom moved and the spins started along c. All the others leave it out.", "r²SCAN binds trivalent Yb too weakly, by about 0.6 eV for each Yb atom beyond its usual error, and divalent YbCl₂ by 0.4, in our tests against measurement. It also puts Yb's filled 4f levels too high, which narrows the gap of a compound of divalent Yb or closes it.", "Beside the open 4f shell of trivalent Ce, Eu or Yb, the gap in r²SCAN usually opens at the 4f levels, and was 4 to 8 times too narrow in our tests on five oxides.", "With spin–orbit coupling a gap in r²SCAN is usually too narrow, so it needn't be nearer the real one than the gap without."], "caution": "Some of these results are doubtful; see the notes after them.", "structure": {"cell": {"a": 5.793, "b": 5.814, "c": 10.016, "beta": 125.12}, "sites": [["Sr", "4e", 0.2572, 0.0294, 0.7505], ["Yb", "2a", 0, 0, 0], ["Sb", "2d", 0.5, 0, 0.5], ["O", "4e", 0.1911, 0.0179, 0.2631], ["O", "4e", 0.2668, 0.7055, 0.0365], ["O", "4e", 0.3372, 0.2285, 0.0396]], "relaxed_in": "r²SCAN", "starting_structure": "a calculated one from the Materials Project"}, "values": {"magnetic_order": "ferromagnetic", "kind_of_order_is_decided_in_this_method": false, "net_moment_μB_per_formula_unit": 1.0, "magnetisation_T": 0.084, "site_moments_μB": {"Yb": 0.94}, "with_spin_orbit": {"sizes_of_spin_moments_μB": {"Yb": 0.86}, "net_spin_moment_μB_per_formula_unit": 0.91}, "without_it_on_the_same_k_points": {"sizes_of_spin_moments_μB": {"Yb": 0.94}, "net_spin_moment_μB_per_formula_unit": 1.0}}, "ground_state": {"method": "r²SCAN", "program": "dft", "energy_above_hull_meV_per_atom": 0}, "notes_on_the_results": {"notes": ["By their coarse meshes of k-points, the list's energies can be several meV off.", "Learned potentials relaxed some other structures of this formula and put them higher, and DFT didn't calculate them, so one may still be lower.", "The magnetic order is undecided, since the lowest states are too close to rank with confidence. One of them has opposed spins and no net moment, and the values are for another.", "This is the lowest state found from ten collinear starts. The list's distances and energies, per Yb, are from rougher runs with fewer k-points, on the structure relaxed from parallel spins. With the full k-points, and relaxed only where that promised a gain, the best other state lies 0.2 meV per Yb higher. In the rougher runs, an opposed order at +0.5 meV per Yb has a gap in r²SCAN that is 0.08 eV wider than parallel spins'. The list leaves out further states, from +5.2 up."]}}